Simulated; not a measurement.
{"series": "Core levels after adsorption of EtCOOH on the bare (100) faces of cubic nitrides and carbides", "what_changes": "the compound", "about": "These values are gathered from the members' own records, and the series may have further members that aren't given here. A pair of members is compared in the methods that have both. The methods disagree on it if two put it in opposite orders, each by more than any stated margin, and it's otherwise too close to tell if one is within that margin. Signs are counted likewise. A percentage is null where the mean size is within the margin. Agreement between methods doesn't show that they're right.", "quantities": [{"quantity": "O 1s binding energy from the Fermi level, in eV", "methods_and_checks": ["Plane-wave PAW DFT in VASP 6.6.1, as the difference of total energies with and without a core hole, corrected on a surface for the hole's periodic images. Each functional takes the same structure, which r²SCAN+rVV10 in our DFT code relaxed, mostly from a learned potential's proposal. Each element's binding energies are tied to one measured line, so the functionals' agreement on their size shows little, and it's their changes between members that test them. The runs have a frozen core, and on our test molecules r²SCAN's 2p shifts of Al, Si, P and S were on average 6 to 7% larger than all-electron PySCF's, by up to 0.6 eV, and some metals' were off by as large a share or more. A small shift whose initial- and final-state parts nearly cancel can be off by a larger one. A member with unlike atoms of an element gives the sort that its note names. Unless the quantity names an element, that atom can be of another element from one member to the next, as the one that binds comes first. Outside metals each face has its own zero, its vacuum level, so a change of binding energy between faces includes that of their potentials, and spectra wouldn't show it as it stands. Members can differ in their site and coverage, and their own records have the known errors."], "members": [{"member": "bare TiN(100)", "note": "1s of O in EtCOOH, bonded to C, and to Ti of the surface; its sort is unchecked against measurements", "r²SCAN": 532.75, "RPBE": 532.54, "PBEsol": 532.68}, {"member": "bare cubic TaN(100), distorted", "note": "1s of O in EtCOOH, bonded to C, and to Ta of the surface; its own record has a doubt; its sort is unchecked against measurements. Here the slab is probably too thin or too distorted, so Ta's lines may be off by 0.8 eV, which can be most of a shift, and others are less sure.", "r²SCAN": 531.83, "RPBE": 531.77, "PBEsol": 531.86}], "agreement": {"margin": 0.1, "all methods": {"on_each_member's_sign": {"agree": 2, "disagree": 0}, "on_each_pair's_order": {"agree": 1, "disagree": 0}}, "RPBE against r²SCAN": {"on_each_member's_sign": {"agree": 2, "disagree": 0}, "on_each_pair's_order": {"agree": 1, "disagree": 0}, "mean_difference": -0.135, "mean_absolute_difference_as_percent_of_the_mean_size": 0.0, "mean_absolute_difference_in_changes_between_members_as_percent_of_their_mean_size": 16.3}, "PBEsol against r²SCAN": {"on_each_member's_sign": {"agree": 2, "disagree": 0}, "on_each_pair's_order": {"agree": 1, "disagree": 0}, "mean_difference": -0.02, "mean_absolute_difference_as_percent_of_the_mean_size": 0.0, "mean_absolute_difference_in_changes_between_members_as_percent_of_their_mean_size": 10.9}}}, {"quantity": "shift from free EtCOOH's O bonded to C, in eV", "methods_and_checks": ["Plane-wave PAW DFT in VASP 6.6.1, as the difference of total energies with and without a core hole, corrected on a surface for the hole's periodic images. Each functional takes the same structure, which r²SCAN+rVV10 in our DFT code relaxed, mostly from a learned potential's proposal. Each element's binding energies are tied to one measured line, so the functionals' agreement on their size shows little, and it's their changes between members that test them. The runs have a frozen core, and on our test molecules r²SCAN's 2p shifts of Al, Si, P and S were on average 6 to 7% larger than all-electron PySCF's, by up to 0.6 eV, and some metals' were off by as large a share or more. A small shift whose initial- and final-state parts nearly cancel can be off by a larger one. A member with unlike atoms of an element gives the sort that its note names. Unless the quantity names an element, that atom can be of another element from one member to the next, as the one that binds comes first. Outside metals each face has its own zero, its vacuum level, so a change of binding energy between faces includes that of their potentials, and spectra wouldn't show it as it stands. Members can differ in their site and coverage, and their own records have the known errors."], "members": [{"member": "bare TiN(100)", "note": "1s of O in EtCOOH, bonded to C, and to Ti of the surface; counted from free EtCOOH's O bonded to C; its sort is unchecked against measurements", "r²SCAN": -2.6, "RPBE": -2.78, "PBEsol": -2.54}, {"member": "bare cubic TaN(100), distorted", "note": "1s of O in EtCOOH, bonded to C, and to Ta of the surface; counted from free EtCOOH's O bonded to C; its own record has a doubt; its sort is unchecked against measurements. Here the slab is probably too thin or too distorted, so Ta's lines may be off by 0.8 eV, which can be most of a shift, and others are less sure.", "RPBE": -3.0, "PBEsol": -2.77}]}, {"quantity": "C 1s binding energy from the Fermi level, in eV", "methods_and_checks": ["Plane-wave PAW DFT in VASP 6.6.1, as the difference of total energies with and without a core hole, corrected on a surface for the hole's periodic images. Each functional takes the same structure, which r²SCAN+rVV10 in our DFT code relaxed, mostly from a learned potential's proposal. Each element's binding energies are tied to one measured line, so the functionals' agreement on their size shows little, and it's their changes between members that test them. The runs have a frozen core, and on our test molecules r²SCAN's 2p shifts of Al, Si, P and S were on average 6 to 7% larger than all-electron PySCF's, by up to 0.6 eV, and some metals' were off by as large a share or more. A small shift whose initial- and final-state parts nearly cancel can be off by a larger one. A member with unlike atoms of an element gives the sort that its note names. Unless the quantity names an element, that atom can be of another element from one member to the next, as the one that binds comes first. Outside metals each face has its own zero, its vacuum level, so a change of binding energy between faces includes that of their potentials, and spectra wouldn't show it as it stands. Members can differ in their site and coverage, and their own records have the known errors."], "members": [{"member": "bare TiN(100)", "note": "1s of C in EtCOOH, bonded to 2 O and C; its sort is unchecked against measurements", "r²SCAN": 287.68, "RPBE": 287.46, "PBEsol": 287.63}, {"member": "bare cubic TaN(100), distorted", "note": "1s of C in EtCOOH, bonded to 2 O and C, and to N of the surface; its own record has a doubt; its sort is unchecked against measurements. Here the slab is probably too thin or too distorted, so Ta's lines may be off by 0.8 eV, which can be most of a shift, and others are less sure.", "r²SCAN": 288.94, "RPBE": 288.74, "PBEsol": 288.8}], "agreement": {"margin": 0.1, "all methods": {"on_each_member's_sign": {"agree": 2, "disagree": 0}, "on_each_pair's_order": {"agree": 1, "disagree": 0}}, "RPBE against r²SCAN": {"on_each_member's_sign": {"agree": 2, "disagree": 0}, "on_each_pair's_order": {"agree": 1, "disagree": 0}, "mean_difference": -0.21, "mean_absolute_difference_as_percent_of_the_mean_size": 0.1, "mean_absolute_difference_in_changes_between_members_as_percent_of_their_mean_size": 1.6}, "PBEsol against r²SCAN": {"on_each_member's_sign": {"agree": 2, "disagree": 0}, "on_each_pair's_order": {"agree": 1, "disagree": 0}, "mean_difference": -0.095, "mean_absolute_difference_as_percent_of_the_mean_size": 0.0, "mean_absolute_difference_in_changes_between_members_as_percent_of_their_mean_size": 7.1}}}, {"quantity": "shift from free EtCOOH's C bonded to 2 O and C, in eV", "methods_and_checks": ["Plane-wave PAW DFT in VASP 6.6.1, as the difference of total energies with and without a core hole, corrected on a surface for the hole's periodic images. Each functional takes the same structure, which r²SCAN+rVV10 in our DFT code relaxed, mostly from a learned potential's proposal. Each element's binding energies are tied to one measured line, so the functionals' agreement on their size shows little, and it's their changes between members that test them. The runs have a frozen core, and on our test molecules r²SCAN's 2p shifts of Al, Si, P and S were on average 6 to 7% larger than all-electron PySCF's, by up to 0.6 eV, and some metals' were off by as large a share or more. A small shift whose initial- and final-state parts nearly cancel can be off by a larger one. A member with unlike atoms of an element gives the sort that its note names. Unless the quantity names an element, that atom can be of another element from one member to the next, as the one that binds comes first. Outside metals each face has its own zero, its vacuum level, so a change of binding energy between faces includes that of their potentials, and spectra wouldn't show it as it stands. Members can differ in their site and coverage, and their own records have the known errors."], "members": [{"member": "bare TiN(100)", "note": "1s of C in EtCOOH, bonded to 2 O and C; counted from free EtCOOH's C bonded to 2 O and C; its sort is unchecked against measurements", "r²SCAN": -4.57, "RPBE": -4.58, "PBEsol": -4.34}, {"member": "bare cubic TaN(100), distorted", "note": "1s of C in EtCOOH, bonded to 2 O and C, and to N of the surface; counted from free EtCOOH's C bonded to 2 O and C; its own record has a doubt; its sort is unchecked against measurements. Here the slab is probably too thin or too distorted, so Ta's lines may be off by 0.8 eV, which can be most of a shift, and others are less sure.", "r²SCAN": -2.75, "RPBE": -2.75, "PBEsol": -2.58}], "agreement": {"margin": 0.1, "all methods": {"on_each_member's_sign": {"agree": 2, "disagree": 0}, "on_each_pair's_order": {"agree": 1, "disagree": 0}}, "RPBE against r²SCAN": {"on_each_member's_sign": {"agree": 2, "disagree": 0}, "on_each_pair's_order": {"agree": 1, "disagree": 0}, "mean_difference": -0.005, "mean_absolute_difference_as_percent_of_the_mean_size": 0.1, "mean_absolute_difference_in_changes_between_members_as_percent_of_their_mean_size": 0.5}, "PBEsol against r²SCAN": {"on_each_member's_sign": {"agree": 2, "disagree": 0}, "on_each_pair's_order": {"agree": 1, "disagree": 0}, "mean_difference": 0.2, "mean_absolute_difference_as_percent_of_the_mean_size": 5.5, "mean_absolute_difference_in_changes_between_members_as_percent_of_their_mean_size": 3.3}}}, {"quantity": "shift from free EtCOOH's O bonded to H and C, in eV", "methods_and_checks": ["Plane-wave PAW DFT in VASP 6.6.1, as the difference of total energies with and without a core hole, corrected on a surface for the hole's periodic images. Each functional takes the same structure, which r²SCAN+rVV10 in our DFT code relaxed, mostly from a learned potential's proposal. Each element's binding energies are tied to one measured line, so the functionals' agreement on their size shows little, and it's their changes between members that test them. The runs have a frozen core, and on our test molecules r²SCAN's 2p shifts of Al, Si, P and S were on average 6 to 7% larger than all-electron PySCF's, by up to 0.6 eV, and some metals' were off by as large a share or more. A small shift whose initial- and final-state parts nearly cancel can be off by a larger one. A member with unlike atoms of an element gives the sort that its note names. Unless the quantity names an element, that atom can be of another element from one member to the next, as the one that binds comes first. Outside metals each face has its own zero, its vacuum level, so a change of binding energy between faces includes that of their potentials, and spectra wouldn't show it as it stands. Members can differ in their site and coverage, and their own records have the known errors."], "members": [{"member": "bare TiN(100)", "note": "1s of O in EtCOOH, bonded to H and C; counted from free EtCOOH's O bonded to H and C; its own record has a doubt; its sort is unchecked against measurements. With a hole in every cell the work function is under 2 eV, so the species probably draws too many electrons.", "r²SCAN": -3.49, "RPBE": -3.61, "PBEsol": -3.44}, {"member": "bare cubic TaN(100), distorted", "note": "1s of O in EtCOOH, bonded to H and C, and to Ta of the surface; counted from free EtCOOH's O bonded to H and C; its own record has a doubt; its sort is unchecked against measurements. Here the slab is probably too thin or too distorted, so Ta's lines may be off by 0.8 eV, which can be most of a shift, and others are less sure.", "r²SCAN": -3.0, "RPBE": -3.09, "PBEsol": -2.87}], "agreement": {"margin": 0.1, "all methods": {"on_each_member's_sign": {"agree": 2, "disagree": 0}, "on_each_pair's_order": {"agree": 1, "disagree": 0}}, "RPBE against r²SCAN": {"on_each_member's_sign": {"agree": 2, "disagree": 0}, "on_each_pair's_order": {"agree": 1, "disagree": 0}, "mean_difference": -0.105, "mean_absolute_difference_as_percent_of_the_mean_size": 3.2, "mean_absolute_difference_in_changes_between_members_as_percent_of_their_mean_size": 6.1}, "PBEsol against r²SCAN": {"on_each_member's_sign": {"agree": 2, "disagree": 0}, "on_each_pair's_order": {"agree": 1, "disagree": 0}, "mean_difference": 0.09, "mean_absolute_difference_as_percent_of_the_mean_size": 2.8, "mean_absolute_difference_in_changes_between_members_as_percent_of_their_mean_size": 16.3}}}, {"quantity": "shift from free EtCOOH's C bonded to 2 H and 2 C, in eV", "methods_and_checks": ["Plane-wave PAW DFT in VASP 6.6.1, as the difference of total energies with and without a core hole, corrected on a surface for the hole's periodic images. Each functional takes the same structure, which r²SCAN+rVV10 in our DFT code relaxed, mostly from a learned potential's proposal. Each element's binding energies are tied to one measured line, so the functionals' agreement on their size shows little, and it's their changes between members that test them. The runs have a frozen core, and on our test molecules r²SCAN's 2p shifts of Al, Si, P and S were on average 6 to 7% larger than all-electron PySCF's, by up to 0.6 eV, and some metals' were off by as large a share or more. A small shift whose initial- and final-state parts nearly cancel can be off by a larger one. A member with unlike atoms of an element gives the sort that its note names. Unless the quantity names an element, that atom can be of another element from one member to the next, as the one that binds comes first. Outside metals each face has its own zero, its vacuum level, so a change of binding energy between faces includes that of their potentials, and spectra wouldn't show it as it stands. Members can differ in their site and coverage, and their own records have the known errors."], "members": [{"member": "bare TiN(100)", "note": "1s of C in EtCOOH, bonded to 2 H and 2 C; counted from free EtCOOH's C bonded to 2 H and 2 C; its own record has a doubt; its sort is unchecked against measurements. With a hole in every cell the work function is under 2 eV, so the species probably draws too many electrons.", "r²SCAN": -1.66, "RPBE": -1.9, "PBEsol": -1.67}, {"member": "bare cubic TaN(100), distorted", "note": "1s of C in EtCOOH, bonded to 2 H and 2 C; counted from free EtCOOH's C bonded to 2 H and 2 C; its own record has a doubt; its sort is unchecked against measurements. Here the slab is probably too thin or too distorted, so Ta's lines may be off by 0.8 eV, which can be most of a shift, and others are less sure. With a hole in every cell the work function is under 2 eV, so the species probably draws too many electrons.", "r²SCAN": -2.02, "RPBE": -2.09, "PBEsol": -1.97}], "agreement": {"margin": 0.1, "all methods": {"on_each_member's_sign": {"agree": 2, "disagree": 0}, "on_each_pair's_order": {"agree": 1, "disagree": 0}}, "RPBE against r²SCAN": {"on_each_member's_sign": {"agree": 2, "disagree": 0}, "on_each_pair's_order": {"agree": 1, "disagree": 0}, "mean_difference": -0.155, "mean_absolute_difference_as_percent_of_the_mean_size": 8.4, "mean_absolute_difference_in_changes_between_members_as_percent_of_their_mean_size": 47.2}, "PBEsol against r²SCAN": {"on_each_member's_sign": {"agree": 2, "disagree": 0}, "on_each_pair's_order": {"agree": 1, "disagree": 0}, "mean_difference": 0.02, "mean_absolute_difference_as_percent_of_the_mean_size": 1.6, "mean_absolute_difference_in_changes_between_members_as_percent_of_their_mean_size": 16.7}}}, {"quantity": "shift from free EtCOOH's C bonded to 3 H and C, in eV", "methods_and_checks": ["Plane-wave PAW DFT in VASP 6.6.1, as the difference of total energies with and without a core hole, corrected on a surface for the hole's periodic images. Each functional takes the same structure, which r²SCAN+rVV10 in our DFT code relaxed, mostly from a learned potential's proposal. Each element's binding energies are tied to one measured line, so the functionals' agreement on their size shows little, and it's their changes between members that test them. The runs have a frozen core, and on our test molecules r²SCAN's 2p shifts of Al, Si, P and S were on average 6 to 7% larger than all-electron PySCF's, by up to 0.6 eV, and some metals' were off by as large a share or more. A small shift whose initial- and final-state parts nearly cancel can be off by a larger one. A member with unlike atoms of an element gives the sort that its note names. Unless the quantity names an element, that atom can be of another element from one member to the next, as the one that binds comes first. Outside metals each face has its own zero, its vacuum level, so a change of binding energy between faces includes that of their potentials, and spectra wouldn't show it as it stands. Members can differ in their site and coverage, and their own records have the known errors."], "members": [{"member": "bare TiN(100)", "note": "1s of C in EtCOOH, bonded to 3 H and C; counted from free EtCOOH's C bonded to 3 H and C; its own record has a doubt; its sort is unchecked against measurements. With a hole in every cell the work function is under 2 eV, so the species probably draws too many electrons.", "r²SCAN": -1.4, "RPBE": -1.67, "PBEsol": -1.4}, {"member": "bare cubic TaN(100), distorted", "note": "1s of C in EtCOOH, bonded to 3 H and C; counted from free EtCOOH's C bonded to 3 H and C; its own record has a doubt; its sort is unchecked against measurements. Here the slab is probably too thin or too distorted, so Ta's lines may be off by 0.8 eV, which can be most of a shift, and others are less sure.", "r²SCAN": -1.74, "RPBE": -1.88, "PBEsol": -1.76}], "agreement": {"margin": 0.1, "all methods": {"on_each_member's_sign": {"agree": 2, "disagree": 0}, "on_each_pair's_order": {"agree": 1, "disagree": 0}}, "RPBE against r²SCAN": {"on_each_member's_sign": {"agree": 2, "disagree": 0}, "on_each_pair's_order": {"agree": 1, "disagree": 0}, "mean_difference": -0.205, "mean_absolute_difference_as_percent_of_the_mean_size": 13.1, "mean_absolute_difference_in_changes_between_members_as_percent_of_their_mean_size": 38.2}, "PBEsol against r²SCAN": {"on_each_member's_sign": {"agree": 2, "disagree": 0}, "on_each_pair's_order": {"agree": 1, "disagree": 0}, "mean_difference": -0.01, "mean_absolute_difference_as_percent_of_the_mean_size": 0.6, "mean_absolute_difference_in_changes_between_members_as_percent_of_their_mean_size": 5.9}}}, {"quantity": "shift from the substrate's own line, of a surface atom that the species has changed, in eV", "methods_and_checks": ["Plane-wave PAW DFT in VASP 6.6.1, as the difference of total energies with and without a core hole, corrected on a surface for the hole's periodic images. Each functional takes the same structure, which r²SCAN+rVV10 in our DFT code relaxed, mostly from a learned potential's proposal. Each element's binding energies are tied to one measured line, so the functionals' agreement on their size shows little, and it's their changes between members that test them. The runs have a frozen core, and on our test molecules r²SCAN's 2p shifts of Al, Si, P and S were on average 6 to 7% larger than all-electron PySCF's, by up to 0.6 eV, and some metals' were off by as large a share or more. A small shift whose initial- and final-state parts nearly cancel can be off by a larger one. A member with unlike atoms of an element gives the sort that its note names. Unless the quantity names an element, that atom can be of another element from one member to the next, as the one that binds comes first. Outside metals each face has its own zero, its vacuum level, so a change of binding energy between faces includes that of their potentials, and spectra wouldn't show it as it stands. Members can differ in their site and coverage, and their own records have the known errors."], "members": [{"member": "bare TiN(100)", "note": "2p3/2 of surface Ti bonded to 5 N, and to O of the species; its sort is unchecked against measurements", "r²SCAN": 0.19, "RPBE": 0.15, "PBEsol": 0.16}, {"member": "bare cubic TaN(100), distorted", "note": "4f7/2 of surface Ta bonded to 5 N, and to O of the species; its own record has a doubt; its sort is unchecked against measurements. Here the slab is probably too thin or too distorted, so Ta's lines may be off by 0.8 eV, which can be most of a shift, and others are less sure.", "r²SCAN": -0.13, "RPBE": -0.16, "PBEsol": -0.17}], "agreement": {"margin": 0.1, "all methods": {"on_each_member's_sign": {"agree": 2, "disagree": 0}, "on_each_pair's_order": {"agree": 1, "disagree": 0}}, "RPBE against r²SCAN": {"on_each_member's_sign": {"agree": 2, "disagree": 0}, "on_each_pair's_order": {"agree": 1, "disagree": 0}, "mean_difference": -0.035, "mean_absolute_difference_as_percent_of_the_mean_size": 21.9, "mean_absolute_difference_in_changes_between_members_as_percent_of_their_mean_size": 3.1}, "PBEsol against r²SCAN": {"on_each_member's_sign": {"agree": 2, "disagree": 0}, "on_each_pair's_order": {"agree": 1, "disagree": 0}, "mean_difference": -0.035, "mean_absolute_difference_as_percent_of_the_mean_size": 21.9, "mean_absolute_difference_in_changes_between_members_as_percent_of_their_mean_size": 3.1}}}]}